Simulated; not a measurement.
{"formula": "SrCaBr4", "space_group": "P2/m", "property": "Bader charges", "method": {"name": "r²SCAN+rVV10, with Bader's analysis of the density", "program": "our DFT code", "known_error": "In our tests on over 100 crystals, our DFT code's and VASP's mean charges of an element differed by 0.01 e in the median, and by about 0.3 e at most, in perchlorates, where our DFT code's match a calculation with all the electrons."}, "notes": ["A Bader charge is not an oxidation state: in a salt it's usually smaller, and in an alloy it also counts how the atoms share the space.", "Our own script averages the atoms' charges, and gives any maximum of the density on a bond between two like atoms of a non-metal or metalloid to those atoms.", "The remaining notes are on the crystal's structure and ground state.", "The gap of a halide in r²SCAN+rVV10 is typically 25 to 35% too narrow, by our tests."], "structure": {"cell": {"a": 6.597, "b": 4.405, "c": 7.657, "beta": 112.59}, "sites": [["Sr", "1a", 0, 0, 0], ["Ca", "1f", 0, 0.5, 0.5], ["Br", "2m", 0.2518, 0, 0.7374], ["Br", "2n", 0.2533, 0.5, 0.265]], "relaxed_in": "r²SCAN+rVV10", "starting_structure": "a calculated one from the Alexandria database"}, "values": {"mean_charges_e": {"Sr": 1.59, "Ca": 1.57, "Br": -0.79}, "mean_basin_volumes_Å3": {"Sr": 19.4, "Ca": 14.0, "Br": 42.1}}, "ground_state": {"method": "r²SCAN+rVV10", "program": "our DFT code", "energy_above_hull_meV_per_atom": 35, "magnetic_order": "none"}, "run_times": {"this_property": ["Our DFT code, r²SCAN+rVV10 single point with Bader charges (6 atoms, 200 k-points): 24 s on 4 vCPUs (Intel Xeon)."]}}